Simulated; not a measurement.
{"formula": "Na3ScF6", "space_group": "P2_1/c", "property": "surface energy and band edges", "of": {"face": "(0 1 0)", "termination": "F, with F at 0.62 Å beneath it as cut"}, "method": {"name": "r²SCAN on a slab", "program": "dft"}, "notes": ["The cut isn't flat, but goes round some atoms.", "The cut breaks 27.0 Na–F (2.21 to 3.08 Å) bonds per nm², for the two new faces together.", "The slab is bare and stoichiometric. A learned potential (PET-OMat) chose its cut and starting positions, from which r²SCAN relaxed it.", "The remaining notes are on the crystal's structure and ground state.", "The gap of a halide in r²SCAN is typically 25 to 35% too narrow, by our tests."], "caution": "Some of these results are doubtful; see the notes after them.", "values": {"surface_energy_J_per_m2": null, "ionisation_energy_eV": null, "electron_affinity_eV": null}, "structure": {"cell": {"a": 5.536, "b": 5.792, "c": 9.666, "beta": 123.73}, "sites": [["Na", "2a", 0, 0, 0], ["Na", "4e", 0.221, 0.0596, 0.7399], ["Sc", "2d", 0.5, 0, 0.5], ["F", "4e", 0.1474, 0.1792, 0.4455], ["F", "4e", 0.2483, 0.7137, 0.4198], ["F", "4e", 0.3966, 0.0682, 0.2681]], "relaxed_in": "r²SCAN", "starting_structure": "a measured one from the Crystallography Open Database", "slab": {"atoms": 40, "thickness_A": 11.6, "surface_cell": {"a": 5.54, "b": 8.04, "gamma": 91.2}}}, "ground_state": {"method": "r²SCAN", "program": "dft", "energy_above_hull_meV_per_atom": 0, "magnetic_order": "none"}, "notes_on_the_results": {"notes": ["More than 3.5 Å below the face, neighbouring atoms move 0.5 Å against each other as the slab relaxes, so it may no longer be a piece of this crystal. So its figures are unreliable, and none is given as a value."], "on_the_method": {"known_error": "None applies, since it gives no value."}}, "run_times": {"this_property": ["The learned potential PET-OMat, first guess at the structure, which DFT may not use (20 atoms): 12 s on 4 vCPUs (AMD EPYC).", "The learned potential PET-OMat, screening and relaxations of candidate slabs, 3 runs (at most 128 atoms): from 86 s (1 face) to 16 min (15 faces) on 16 vCPUs (AMD EPYC), summing to 19 min.", "r²SCAN relaxation in a fixed cell, 5 runs (cell with vacuum): from 16 s (40 atoms, 6 k-points, 5 steps) to 29 s (60 atoms, 6 k-points, 7 steps) on 16 vCPUs (AMD EPYC), summing to 1.8 min.", "r²SCAN single point, 5 runs (cell with vacuum): from 16 s (40 atoms, 12 k-points) to 25 s (60 atoms, 16 k-points) on 16 vCPUs (AMD EPYC), summing to 1.7 min.", "r²SCAN single point, 5 runs: from 10 s (20 atoms, 60 k-points) to 26 s (40 atoms, 6 k-points, cell with vacuum) on 4 vCPUs (AMD EPYC), summing to 93 s.", "r²SCAN single point with band energies, 2 runs (60 atoms, cell with vacuum): 51 s (16 k-points, bands at 28 k-points) and 56 s (12 k-points, bands at 22 k-points) on 16 vCPUs (AMD EPYC).", "r²SCAN single point with band energies, 2 runs (20 atoms, bands at 1 k-point): 5 s (24 k-points) and 6 s (36 k-points) on 4 vCPUs (AMD EPYC).", "HSE06 single point with band energies (20 atoms, 24 k-points, bands at 8 k-points): 19 s on 16 vCPUs (AMD EPYC).", "HSE06 single point, 2 runs (40 atoms, cell with vacuum): 48 s (9 k-points) and 60 s (6 k-points) on 16 vCPUs (AMD EPYC).", "Together these used 7.2 vCPU-hours.", "These runs were for 3 cuts of its faces together."]}}